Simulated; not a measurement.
{"formula": "Na2MgPt2O6", "space_group": "C2/m", "property": "band gap", "method": {"name": "HSE06, without phonons or spin–orbit coupling, but for the values that name the coupling", "program": "dft", "known_error": "We have no test on such crystals, and in our tests on nine compounds of Pd, Pt or Ir without moments, none an oxide, fluoride or chloride, HSE06 missed the measured gap by 0.3 eV on average, either way."}, "notes": ["If this gap lies between the filled and the empty d levels of Pt, excitations within that shell can absorb light far below it.", "HSE06's band edges were sought on its k-mesh, at points where the ground state's bands lie at or near their edges, and where its own levels pointed to a narrower gap. So a place that symmetry doesn't fix is usually taken from those bands, and is only rough.", "The change that spin–orbit coupling makes to the gap is from HSE06 made self-consistent with it.", "Coordinates of k are in the reciprocal axes of the conventional cell."], "values": {"band_gap_eV": 3.7, "gap_type": "indirect", "valence_top_at": "zone-boundary point k = (0, 1, 0)", "conduction_bottom_at": "near k = (0.7, 0, −0.32)", "least_direct_gap_eV": 4.0, "least_direct_gap_at": "near k = (0.17, 0.92, 0.31)", "band_gap_with_spin_orbit_eV": 3.66, "least_direct_gap_with_spin_orbit_eV": 3.86}, "structure": {"cell": {"a": 5.277, "b": 9.269, "c": 5.644, "beta": 108.39}, "sites": [["Na", "4g", 0, 0.1653, 0], ["Mg", "2c", 0, 0, 0.5], ["Pt", "4h", 0, 0.3347, 0.5], ["O", "4i", 0.2698, 0, 0.3071], ["O", "8j", 0.2331, 0.1729, 0.694]], "relaxed_in": "r²SCAN", "starting_structure": "a calculated one from the Alexandria database"}, "ground_state": {"method": "r²SCAN", "program": "dft", "energy_above_hull_meV_per_atom": 0, "band_gap_eV": 2.39, "band_gap_with_spin_orbit_eV": 2.31, "magnetic_order": "none"}, "run_times": {"this_property": ["HSE06 single point with band energies, 2 runs (11 atoms): 6 s (30 k-points, bands at 3 k-points) and 37 s (80 k-points, bands at 6 k-points) on 16 vCPUs.", "HSE06+SOC single point with band energies (11 atoms, 30 k-points, bands at 3 k-points): 26 s on 16 vCPUs (AMD EPYC).", "Together these used 18 vCPU-minutes."]}}